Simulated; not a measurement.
{"formula": "MnSO3·3H2O", "space_group": "P2_1/c", "property": "altermagnetism and spin splitting", "method": {"name": "r²SCAN+U+rVV10 (U = 1.7 eV on Mn)", "program": "dft", "known_error": "Its classing of a given order agreed with a second analysis for all 137 antiferromagnets in our tests, so it is as sure as the calculated order and structure."}, "notes": ["In the calculated order, spins are opposed in all of the Mn–Mn pairs at 5.02 Å and in none at 5.19 Å. The real crystal's pattern can be another.", "The remaining notes are on the crystal's structure and ground state.", "In our tests on oxides of divalent Mn or Ni, the gap in r²SCAN with a U was mostly too narrow, by up to 1.8 eV.", "r²SCAN+U+rVV10 can choose the wrong magnetic order, or give one to a crystal that really has none."], "caution": "Some of these results are doubtful; see the notes after them.", "structure": {"cell": {"a": 6.638, "b": 8.74, "c": 10.384, "beta": 123.69}, "sites": [["Mn", "4e", 0.2168, 0.2402, 0.1415], ["H", "4e", 0.2202, 0.5224, 0.4784], ["H", "4e", 0.3083, 0.6852, 0.7685], ["H", "4e", 0.3199, 0.6751, 0.1006], ["H", "4e", 0.4739, 0.5419, 0.8532], ["H", "4e", 0.4836, 0.0049, 0.131], ["H", "4e", 0.471, 0.6757, 0.0242], ["S", "4e", 0.0003, 0.5701, 0.1736], ["O", "4e", 0.0437, 0.6399, 0.3228], ["O", "4e", 0.0575, 0.7044, 0.1], ["O", "4e", 0.2134, 0.0398, 0.7321], ["O", "4e", 0.3125, 0.0343, 0.0763], ["O", "4e", 0.4669, 0.6542, 0.8585], ["O", "4e", 0.4832, 0.6601, 0.1226]], "relaxed_in": "r²SCAN+U+rVV10 (U = 1.7 eV on Mn)", "starting_structure": "a calculated one from the Materials Project"}, "values": {"is_altermagnet": false, "largest_spin_moment_within_a_sphere_μB": 4.26, "best_other_order_less_best_altermagnet_meV_per_magnetic_atom": -0.4}, "ground_state": {"method": "r²SCAN+U+rVV10", "program": "dft", "energy_above_hull_meV_per_atom": 28, "magnetic_order": "antiferromagnetic"}, "notes_on_the_results": {"notes": ["It isn't an altermagnet, since an inversion takes one spin's atoms to the other's, which makes the two spins' bands the same at every k-point. Of the orders that were searched, the best altermagnet lies within 0.5 meV per Mn of it, which is too close to rank. That compares the best order of each sort on the structure and k-points of the search's rougher runs, and so leaves out what each gains by relaxing."]}}